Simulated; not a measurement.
{"formula": "Rb5UF9", "space_group": "Cmc2_1", "property": "relaxed structure and formation energy", "method": {"name": "r²SCAN+U (U = 1 eV on uranium)", "program": "dft", "known_error": "On oxides and halides of Ce and uranium in our tests, it missed measured formation enthalpies by 0.04 eV per atom on average."}, "notes": ["A learned potential took the relaxation's first steps, and DFT finished it. No distortion of lower symmetry was looked for, except any that an order of spins or orbitals brings, so the crystal may be unstable against one.", "The values with spin–orbit coupling rest on a further run, with no atom moved and the spins started along c. All the others leave it out.", "The hull is built from a list of measured and predicted phases of these elements, in the same method. Most of those were relaxed by a learned potential and then loosely by DFT, which in a few left the potential's cell as it was.", "The energies of the metals with a U, and of O₂, F₂ and Cl₂, each have a shift that is fitted to measured formation enthalpies.", "In our tests on fluorides of Cr and Co, the method favoured the metal's higher valence by about 0.2 eV per metal atom, which bears on the energy above the hull.", "A label such as Rb1 counts that element's sites, in the structure's order.", "The formation energy is relative to bcc Rb, uranium's fitted energy and F₂'s fitted energy.", "Our list of phases has no other structure of this formula, so none was compared.", "The moments on uranium are the spins alone, without the orbital moment, which opposes the spin and is usually as large or larger. The real moments on uranium, and their order, may be quite different, or they may vanish.", "Uranium has no stable isotope, so this crystal is radioactive.", "The formation energy isn't corrected for spin–orbit coupling.", "In our tests on UO₂, CeO₂ and CeF₃, the gap in r²SCAN+U was about 1 to 3 eV too narrow (against the measured gaps in Chen and Kaltsoyannis, J. Phys. Chem. C 126, 11426, 2022; Lukens et al., Chemical Science, 2023; and Itoh et al., Journal of Luminescence, 2009).", "With spin–orbit coupling a gap in r²SCAN+U is usually too narrow, so it needn't be nearer the real one than the gap without.", "r²SCAN+U can choose the wrong magnetic order, or give one to a crystal that really has none."], "caution": "Some of these results are doubtful; see the notes after them.", "structure": {"cell": {"a": 8.208, "b": 13.22, "c": 10.866}, "sites": [["Rb", "4a", 0, 0.077, 0], ["Rb", "8b", 0.2453, 0.1397, 0.344], ["Rb", "8b", 0.2459, 0.397, 0.1922], ["U", "4a", 0, 0.3359, 0.5399], ["F", "4a", 0, 0.0196, 0.2528], ["F", "4a", 0, 0.1542, 0.5168], ["F", "4a", 0, 0.2541, 0.7349], ["F", "4a", 0, 0.3005, 0.3378], ["F", "4a", 0, 0.4505, 0.6948], ["F", "8b", 0.173, 0.461, 0.4672], ["F", "8b", 0.2394, 0.2174, 0.0607]], "relaxed_in": "r²SCAN+U (U = 1 eV on uranium)", "before_relaxation": {"source": "a guess, made by putting other elements into another crystal's structure, and relaxing or resizing it with learned potentials", "space_group": "Cmc2_1", "cell": {"a": 8.15, "b": 13.213, "c": 10.965}, "sites": [["Rb", "4a", 0, 0.0732, 0], ["Rb", "8b", 0.246, 0.1413, 0.341], ["Rb", "8b", 0.2481, 0.3946, 0.1897], ["U", "4a", 0, 0.3392, 0.5371], ["F", "4a", 0, 0.0196, 0.2527], ["F", "4a", 0, 0.1572, 0.5148], ["F", "4a", 0, 0.2543, 0.7303], ["F", "4a", 0, 0.3, 0.3377], ["F", "4a", 0, 0.4525, 0.689], ["F", "8b", 0.1704, 0.4635, 0.4646], ["F", "8b", 0.2386, 0.2131, 0.0629]]}}, "values": {"formation_energy_eV_per_atom": -3.352, "energy_above_hull_meV_per_atom": 0, "band_gap_eV": 1.94, "gap_is_direct": true, "least_direct_gap_eV": 1.94, "density_g_per_cm3": 4.71, "volume_Å3_per_atom": 19.65, "magnetic_order": "ferromagnetic", "kind_of_order_is_decided_in_this_method": false, "net_moment_μB_per_formula_unit": 2.0, "band_gap_with_spin_orbit_eV": 1.74, "dimensions_of_bonding": 3, "is_polar": true, "nearest_neighbours_Å": {"U–F": 2.25, "Rb–F": 2.72}, "neighbours": {"Rb1": "7 F at 2.75 to 3.06 Å", "Rb2 and Rb3": "8 F at 2.72 to 3.25 Å", "U": "8 F at 2.25 to 2.41 Å [UF₈ triangular dodecahedron]", "F1": "6 Rb at 2.72 to 2.97 Å", "F2": "1 U at 2.41 Å and 5 Rb (2 at 2.76, 2 at 2.91 and 1 at 3.06 Å)", "F3, F4, F5 and F7": "1 U at 2.25 to 2.38 Å and 4 Rb at 2.77 to 3.25 Å", "F6": "1 U at 2.32 Å and 4 Rb (2 at 2.75 to 2.80 and 2 at 3.14 to 3.16 Å)"}, "shortest_distances_of_other_pairs_Å": {"Rb–Rb": 3.61, "Rb–U": 3.91}, "lowest_mixture_of_other_formulas": [{"formula": "Rb2UF6", "space_group": "Immm", "share_of_atoms": 0.6, "formation_energy_eV_per_atom": -3.647, "structure_is_by_analogy": true}, {"formula": "RbF", "space_group": "Fm-3m", "share_of_atoms": 0.4, "formation_energy_eV_per_atom": -2.881, "structure_is_from": "the Materials Project"}], "energy_above_that_mixture_meV_per_atom": -12}, "notes_on_the_results": {"notes": ["The lowest orders that were compared lie within 1 meV per magnetic atom of each other, so in this method the crystal would order only below about 10 K, if at all, unless other pairs of spins couple more strongly.", "The Rb₂UF₆ in the mixture lies 8 meV per atom below a measured form, which is in space group Cmcm (COD 4031244).", "The relaxed crystal is itself among the listed phases, one built by analogy with a form of K₅ThF₉.", "The magnetic order is undecided, since the lowest states are too close to rank with confidence.", "Occupations of the f shells' natural orbitals, out of 1 for each spin, with U = 1 eV on uranium: U, majority 0.99 × 2, 0.08, 0.07 × 2, 0.05, 0.04 and minority 0.07, 0.06, 0.05 × 2, 0.04, 0.03 × 2. These 5f orbitals are found without spin–orbit coupling, which would mix them, so the real states are combinations of them.", "The electrons with a U may settle in several states, and this is the lowest that a search found in this cell.", "The band gap is direct, at Γ. Both edges of the gap belong to the majority spin. The valence bands are as high at the zone-boundary point k = (0.5, 0.5, 0), to within 0.01 eV. Here k is in the reciprocal axes of the conventional cell."]}, "run_times": {"relaxation_and_ground_state": ["The learned potential PET-OMat, first guess at the structure, which DFT may not use (30 atoms): 13 s on 4 vCPUs (Intel Xeon).", "r²SCAN+U single point, 6 runs (30 atoms): from 33 s (16 k-points, light settings) to 4.8 min (18 k-points, spin-polarised) on 4 vCPUs (Intel Xeon), summing to 14 min.", "r²SCAN+U single point, 8 runs (spin-polarised): from 26 s (30 atoms, 16 k-points, light settings) to 2.0 min (30 atoms, 72 k-points) on 16 vCPUs (Intel Xeon), summing to 9.2 min.", "r²SCAN+U search for the lowest filling of the orbitals, 2 runs (30 atoms, 8 k-points, spin-polarised, light settings): 66 s to 4.7 min each on 4 vCPUs (Intel Xeon).", "r²SCAN+U relaxation (30 atoms, 18 k-points, spin-polarised, 7 steps): 4.9 min on 16 vCPUs (Intel Xeon).", "r²SCAN+U single point with band energies, 3 runs (30 atoms, spin-polarised): from 81 s (16 k-points, bands at 18 k-points) to 3.2 min (72 k-points, bands at 40 k-points) on 16 vCPUs (Intel Xeon), summing to 7.0 min.", "r²SCAN+U+SOC single point with band energies, 2 runs (30 atoms, 16 k-points): 8.6 min (bands at 18 k-points) and 50 min (with a search for the band edges over many further k-points) on 16 vCPUs (Intel Xeon).", "Together these used 22 vCPU-hours."]}}